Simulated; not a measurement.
{"formula": "AlAs", "space_group": "F-43m", "property": "the elastic constants, and the bulk, shear and Young's moduli", "method": {"name": "small strains, starting from the crystal as relaxed in AM05", "program": "VASP 6.6.1", "run_in": "AM05", "as_run": ["VASP strained the relaxed crystal, in AM05."], "in_general": "The cell is strained slightly along each independent direction, its atoms are relaxed, and the elastic constants are read from the stresses, in the ground state's own method and magnetic order. The moduli are Hill's means for a dense polycrystal at 0 K. They say how a perfect crystal gives at first, and nothing of when it yields or breaks. Our DFT code, VASP or ABINIT gives the forces and stresses, and our own scripts fit the constants to them. Outside our DFT code they also relax the atoms, and they correct VASP's stress for its cutoff."}, "notes": ["VASP strained the relaxed crystal, in AM05."], "structure": {"cell": {"a": 5.682}, "sites": [["Al", "4a", 0, 0, 0], ["As", "4c", 0.25, 0.25, 0.25]], "relaxed_in": "AM05", "starting_structure": "a measured one from the Crystallography Open Database"}, "values": {"bulk_modulus_in_GPa": 71, "shear_modulus_in_GPa": 40, "Young's_modulus_in_GPa": 102}, "notes_on_the_results": {"notes": ["Elastic constants in GPa (atoms relaxed under strains of about 1%): C₁₁ = 107, C₁₂ = 52.3, C₄₄ = 52.2.", "A polycrystal, by Hill's mean: bulk modulus 70.7 GPa, shear modulus 40.4 GPa, Young's modulus 102 GPa, Poisson's ratio 0.26."]}, "run_times": {"this_calculation": ["The learned potential PET-OMat, finite-difference Hessian to precondition DFT's relaxation, 2 runs (2 atoms): 10 s each on 4 vCPUs (AMD EPYC).", "VASP, AM05 relaxation in a fixed cell for the elastic constants, 2 runs (2 atoms, 7×7×7 k-mesh, 3 steps): 25 s each on 16 vCPUs (AMD EPYC).", "Together these used 15 vCPU-minutes."]}}